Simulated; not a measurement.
{"formula": "La3RhGa3Si2", "space_group": "P-62m", "property": "plasma frequency and Fermi velocity", "method": {"name": "r²SCAN", "program": "The DFT code and BoltzTraP2 26.3.1", "known_error": "In our tests on 28 metals, its plasma frequencies missed the measured ones by 13% in the median and were mostly too high, most of all in the magnets Fe and FeSn, at 1.7 and 2.6 times the measured."}, "notes": ["BoltzTraP2 interpolated the bands from 96 irreducible k-points. The sums over the Fermi surface are at 300 K, without spin–orbit coupling. The plasma frequency is Drude's, unscreened. All electrons are taken to have one mean free path λ, which isn't calculated. Correlations that make electrons heavier are left out."], "structure": {"cell": {"a": 7.213, "c": 4.385}, "sites": [["La", "3f", 0.4078, 0, 0], ["Rh", "1a", 0, 0, 0], ["Ga", "3g", 0.7746, 0, 0.5], ["Si", "2d", "1/3", "2/3", 0.5]], "relaxed_in": "r²SCAN", "starting_structure": "a calculated one from the Alexandria database"}, "values": {"plasma_frequency_eV": 2.6, "rms_fermi_velocity_1e5_m_per_s": 4.18, "resistivity_times_mean_free_path_1e-16_ohm_m2": 32.4, "lowest_plasma_frequency_eV": 2.26, "highest_plasma_frequency_eV": 3.16, "resistivity_times_mean_free_path_along_best_axis_1e-16_ohm_m2": 20.1, "resistivity_times_mean_free_path_along_worst_axis_1e-16_ohm_m2": 46.7}, "ground_state": {"method": "r²SCAN", "program": "dft", "energy_above_hull_meV_per_atom": 158, "magnetic_order": "none"}, "notes_on_the_results": {"notes": ["The plasma frequency is 2.26 eV in the ab plane and 3.16 along c, with a root mean square of 2.60. On their own k-mesh, these sums have 0.32 states per eV and atom at the Fermi level.", "The resistivity times λ is 46.7 × 10⁻¹⁶ Ω m² in the ab plane and 20.1 along c, with a harmonic mean of 32.4."]}, "run_times": {"this_property": ["r²SCAN single point with band energies, 2 runs (9 atoms, 324 k-points): 30 s (bands at 48 k-points) and 40 s (bands at 96 k-points) on 4 vCPUs (Intel Xeon).", "r²SCAN single point with band energies (9 atoms, 324 k-points, bands at 320 k-points): 16 s on 16 vCPUs (AMD EPYC).", "BoltzTraP2, band interpolation and Boltzmann transport, 2 runs (9 atoms, 6 bands): 2 s (48 irreducible k-points) and 3 s (96 irreducible k-points) on 4 vCPUs (AMD EPYC).", "Together these used 9.3 vCPU-minutes."]}}